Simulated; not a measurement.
{"formula": "NbCr4Al", "space_group": "F-43m", "property": "plasma frequency and Fermi velocity", "method": {"name": "r²SCAN", "program": "The DFT code and BoltzTraP2 26.3.1", "known_error": "In our tests on 28 metals, its plasma frequencies missed the measured ones by 13% in the median and were mostly too high, most of all in the magnets Fe and FeSn, at 1.7 and 2.6 times the measured."}, "notes": ["BoltzTraP2 interpolated the bands from 104 irreducible k-points. The sums over the Fermi surface are at 300 K, without spin–orbit coupling. The plasma frequency is Drude's, unscreened. All electrons are taken to have one mean free path λ, which isn't calculated. Correlations that make electrons heavier are left out.", "The remaining notes are on the crystal's structure and ground state.", "r²SCAN puts the magnetic metals Cr, Fe and Co too low in energy beside many of their compounds, so one that has been made can seem unstable, most of all where that element is among its competing phases."], "structure": {"cell": {"a": 6.805}, "sites": [["Nb", "4a", 0, 0, 0], ["Cr", "16e", 0.624, 0.624, 0.624], ["Al", "4c", 0.25, 0.25, 0.25]], "relaxed_in": "r²SCAN", "starting_structure": "a calculated one from the Alexandria database"}, "values": {"plasma_frequency_eV": 3.87, "rms_fermi_velocity_1e5_m_per_s": 4.17, "resistivity_times_mean_free_path_1e-16_ohm_m2": 15.0}, "ground_state": {"method": "r²SCAN", "program": "dft", "energy_above_hull_meV_per_atom": 220, "magnetic_order": "none"}, "notes_on_the_results": {"notes": ["On their own k-mesh, these sums have 0.43 states per eV and atom at the Fermi level."]}, "run_times": {"this_property": ["r²SCAN single point with band energies, 3 runs (6 atoms, 8×8×8 k-mesh): from 9 s (bands at 45 k-points) to 21 s (bands at 320 k-points) on 4 vCPUs (AMD EPYC), summing to 41 s.", "BoltzTraP2, band interpolation and Boltzmann transport, 2 runs (6 atoms): 8 s (9 bands, 45 irreducible k-points) and 8 s (8 bands, 104 irreducible k-points) on 4 vCPUs (AMD EPYC).", "Together these used 3.8 vCPU-minutes."]}}